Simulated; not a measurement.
{"formula": "Mg3RhAg2", "space_group": "P-3m1", "property": "orbital make-up of the electronic states", "method": {"name": "r²SCAN, with Löwdin's projections of the states", "program": "our DFT code", "known_error": "In our tests on 61 crystals, our DFT code and VASP agreed within 0.05 eV on a centre and 1 point on a share nine times in ten, but another choice of orbitals often changes a share by 10 to 60% of itself, and typically moves a centre by 0.1 eV, or by 0.3 for an early metal's d and 0.7 for a metal's p."}, "notes": ["Our DFT code projects the states on free atoms' orbitals, made orthogonal by Löwdin's method, and our own script averages over energy, so counts and shares are approximate.", "A shell's centre is the mean energy of the middle 80% of its filled states, over all its element's atoms, and its marks are the means around their 10% and 90% points. Its count includes its share of the bonds, so a formally empty shell has one too.", "Energies are from the Fermi level, and states are counted down to −12 eV. A shell may have gaps between its marks, so its centre is a mean and needn't be a level. Weight in a distant band can pull a mark far out, and the centre too.", "Densities of states are of both spins, and are converged to about 5%, except beside narrow peaks and in dips. Those at the Fermi level are averaged over about 0.1 eV, so beside a steep edge they take in its tail."], "caution": "Some of these results are doubtful; see the notes after them.", "values": {"filled_shells": {"Rh 4d": {"electrons_per_atom": 9.0, "centre_eV": -1.91, "lower_mark_eV": -3.2, "upper_mark_eV": -1.1}, "Ag 4d": {"electrons_per_atom": 9.9, "centre_eV": -5.44, "lower_mark_eV": -6.0, "upper_mark_eV": -4.6}}, "states_at_the_fermi_level_per_eV_per_atom": 0.29, "mean_states_per_eV_per_atom_in_ranges_from_the_fermi_level": {"−1.5 to 0 eV": 0.47, "−0.3 to 0 eV": 0.32, "0 to 0.3 eV": 0.28, "0 to 1.5 eV": 0.3}, "shares_at_the_fermi_level_percent": {"Rh 4d": 24, "Ag 4d": 3, "the rest": 73}, "states_at_the_fermi_level_per_eV_per_atom_of_its_element": {"Rh 4d": 0.41, "Ag 4d": 0.028}}, "structure": {"cell": {"a": 4.543, "c": 11.226}, "sites": [["Mg", "2c", 0, 0, 0.2415], ["Mg", "2d", "1/3", "2/3", 0.0823], ["Mg", "2d", "1/3", "2/3", 0.5915], ["Rh", "2d", "1/3", "2/3", 0.8368], ["Ag", "1a", 0, 0, 0], ["Ag", "1b", 0, 0, 0.5], ["Ag", "2d", "1/3", "2/3", 0.3268]], "relaxed_in": "r²SCAN", "starting_structure": "a calculated one from the Alexandria database"}, "ground_state": {"method": "r²SCAN", "program": "our DFT code", "energy_above_hull_meV_per_atom": 17, "magnetic_order": "none"}, "notes_on_the_results": {"notes": ["Within 1.5 eV of the Fermi level the density of states, per eV and atom and averaged over about 0.1 eV, is highest (1.17) at the lower end of that range. Within 1.5 eV of the Fermi level it is lowest (0.24) at the upper end of that range.", "The rest of the states lies in shells that aren't named, such as most elements' outer s, or in no orbital, as between the atoms. At the Fermi level it is so large that the named shells are a poor description. Most metals' empty p shells aren't projected on, so their neighbours' counts and shares take in part of that weight.", "The remaining notes are on the crystal's structure and ground state.", "Another structure of this formula, one from Alexandria in space group P4/mmm, lies 15 meV per atom below the crystal."]}, "run_times": {"this_property": ["Our DFT code, r²SCAN single point with density of states (12 atoms, 324 k-points, 1,734-point k-mesh for the density of states): 33 s on 16 vCPUs (Intel Xeon)."]}}